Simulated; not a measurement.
{"formula": "Y2Fe17N3", "space_group": "P6_3/mmc", "property": "orbital make-up of the electronic states", "method": {"name": "r²SCAN, with Löwdin's projections of the states", "program": "our DFT code", "known_error": "In our tests on 61 crystals, our DFT code and VASP agreed within 0.05 eV on a centre and 1 point on a share nine times in ten, but another choice of orbitals often changes a share by 10 to 60% of itself, and typically moves a centre by 0.1 eV, or by 0.3 for an early metal's d and 0.7 for a metal's p."}, "notes": ["Our DFT code projects the states on free atoms' orbitals, made orthogonal by Löwdin's method, and our own script averages over energy, so counts and shares are approximate.", "A shell's centre is the mean energy of the middle 80% of its filled states, over all its element's atoms, and its marks are the means around their 10% and 90% points. Its count includes its share of the bonds, so a formally empty shell has one too.", "What a shell has below the lowest energy that is counted, as in the 2s bands of N, O and F, is left out, so its count can be short.", "Energies are from the Fermi level, and states are counted down to −12 eV. A shell may have gaps between its marks, so its centre is a mean and needn't be a level. Weight in a distant band can pull a mark far out, and the centre too.", "Densities of states are of both spins, and are converged to about 5%, except beside narrow peaks and in dips. Those at the Fermi level are averaged over about 0.1 eV, so beside a steep edge they take in its tail.", "The rest of the states lies in shells that aren't named, such as most elements' outer s, or in no orbital, as between the atoms. Most metals' empty p shells aren't projected on, so their neighbours' counts and shares take in part of that weight.", "The d shell of Y is wide enough to take in part of the neighbours' states, so its weight in the filled states and at the Fermi level can be too high.", "The remaining notes are on the crystal's structure and ground state.", "r²SCAN can give a metal moments that are too large, or that the real one lacks, and can choose the wrong order.", "r²SCAN puts the magnetic metals Cr, Fe and Co too low in energy beside many of their compounds, so this crystal's energy above the hull may be too high."], "structure": {"cell": {"a": 8.673, "c": 8.404}, "sites": [["Y", "2b", 0, 0, 0.25], ["Y", "2c", "1/3", "2/3", 0.25], ["Fe", "4f", "1/3", "2/3", 0.6076], ["Fe", "6g", 0.5, 0, 0], ["Fe", "12j", 0.3818, 0.0522, 0.25], ["Fe", "12k", 0.1697, 0.3394, 0.0203], ["N", "6h", 0.1634, 0.3268, 0.25]], "relaxed_in": "r²SCAN", "starting_structure": "a calculated one from the Materials Cloud three-dimensional crystals database, as copied in the data set Massive Atomic Diversity"}, "values": {"filled_shells": {"Y 4d": {"electrons_per_atom": 2.1, "centre_eV": -2.65, "lower_mark_eV": -6.4, "upper_mark_eV": -0.6}, "Fe 3d": {"electrons_per_atom": 6.7, "centre_eV": -2.64, "lower_mark_eV": -4.7, "upper_mark_eV": -0.9}, "N 2p": {"electrons_per_atom": 4.3, "centre_eV": -5.55, "lower_mark_eV": -7.1, "upper_mark_eV": -1.8}}, "states_at_the_fermi_level_per_eV_per_atom": 0.41, "mean_states_per_eV_per_atom_in_ranges_from_the_fermi_level": {"−1.5 to 0 eV": 1.02, "−0.3 to 0 eV": 0.53, "0 to 0.3 eV": 0.37, "0 to 1.5 eV": 0.61}, "shares_at_the_fermi_level_percent": {"Fe 3d": 62, "N 2p": 9, "Y 4d": 7, "the rest": 22}, "states_at_the_fermi_level_per_eV_per_atom_of_its_element": {"Y 4d": 0.32, "Fe 3d": 0.33, "N 2p": 0.27}}, "ground_state": {"method": "r²SCAN", "program": "our DFT code", "energy_above_hull_meV_per_atom": 114, "magnetic_order": "ferromagnetic"}, "notes_on_the_results": {"notes": ["Within 1.5 eV of the Fermi level the density of states, per eV and atom and averaged over about 0.1 eV, is highest (1.67) at −1.15 eV. Within 1.5 eV of the Fermi level it is lowest (0.35) at +0.15 eV."]}, "run_times": {"this_property": ["Our DFT code, r²SCAN single point with density of states (44 atoms, 5×5×5 k-mesh, 648-point k-mesh for the density of states, spin-polarised): 6.4 min on 16 vCPUs (AMD EPYC)."]}}